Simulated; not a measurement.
{"formula": "YSc2N3", "space_group": "P-3m1", "property": "refractive index and optical absorption", "method": {"name": "r²SCAN by independent particles, moved to HSE06's gap, without excitons, local fields, phonons or spin–orbit coupling", "program": "dft", "known_error": "In our tests on 54 crystals with direct gaps over 1.2 eV, it missed the refractive index measured below the gap by 3% on average, while Abbe numbers were about a quarter too high, and absorption near the edge was often only half the measured."}, "caution": "The crystal's structure or ground state is in some doubt; see the notes after the results.", "values": {"refractive_index_at_long_wavelengths": 2.95, "electronic_permittivity": 8.69, "refractive_index_at_589_nm": 3.47, "refractive_index_at_589_nm_by_polarisation": {"across c": 3.47, "along c": 3.45}, "birefringence_at_long_wavelengths": 0.018, "birefringence_at_589_nm": 0.019, "abbe_number": null, "onset_of_direct_absorption_at_1_per_μm_eV": 1.77, "onset_above_band_gap_eV": 0.86, "onset_of_direct_absorption_at_10_per_μm_eV": 1.9, "direct_absorption_at_589_nm_per_μm": 16, "efficiency_of_an_ideal_solar_cell_0.5_μm_thick_by_direct_absorption_percent": 11.2}, "structure": {"cell": {"a": 3.278, "c": 8.029}, "sites": [["Y", "1a", 0, 0, 0], ["Sc", "2d", "1/3", "2/3", 0.3404], ["N", "1b", 0, 0, 0.5], ["N", "2d", "1/3", "2/3", 0.8198]], "relaxed_in": "r²SCAN", "starting_structure": "a calculated one from the Open Quantum Materials Database"}, "ground_state": {"method": "r²SCAN", "program": "dft", "energy_above_hull_meV_per_atom": 54, "magnetic_order": "none"}, "notes_on_the_results": {"notes": ["Every transition is moved up by 0.66 eV, which makes the least direct gap 1.77 eV, as in HSE06. The band gap in HSE06 is 0.91 eV, and without phonons nothing is absorbed between the two.", "The transition across r²SCAN's least direct gap, at M, is allowed: its Kane energy 2|p|²/m is 1.92 eV, as a mean over polarisations (0.94 across c and 3.9 along c). Another strong transition lies only 0.05 eV higher, and isn't counted.", "The polarisations' onsets lie close together: their spread, from where one reaches 1 per μm to where all do, is 0.01 eV.", "Up to 9 eV, the mean ε₂, smoothed, has peaks of 6.6 at 3.7 eV and 8.0 at 7.2 eV.", "Light of 589 nm lies above the direct gap, so the index there is the real part of a complex one, which we haven't tested and which can change fast with the wavelength. The mean index doesn't rise from 656 nm to 486, where it is 3.74 and 3.14, so it has no Abbe number.", "Sunlight (AM1.5G) offers 52.1 mA/cm² above the band gap of 0.91 eV, of which a film 500 nm thick on a mirror, with no reflection at its front, absorbs 20.3 by direct transitions. With only the radiative loss of a perfect absorber with that gap, a film's efficiency would be 11.2%. With so indirect a gap a real film also absorbs with a phonon's help, as silicon does, and could be far more efficient.", "The onsets share the error of HSE06's gap. In our tests on 27 semiconductors to which it gave under 1 eV, HSE06 missed the measured gap by 0.2 eV on average.", "The remaining notes are on the crystal's structure and ground state.", "In r²SCAN, a gap as narrow as this crystal's is often half the real one, or less."]}, "run_times": {"this_property": ["HSE06 single point with band energies (6 atoms, 243 k-points, bands at 1 k-point): 13 s on 16 vCPUs (AMD EPYC).", "r²SCAN single point with independent-particle optics, 2 runs (6 atoms, 540 k-points): 7 s (1 k-point for the optics, 24 empty bands) and 4.6 min (33 empty bands) on 4 vCPUs (AMD EPYC).", "Together these used 22 vCPU-minutes."]}}